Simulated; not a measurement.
{"formula": "Mg2Cd2Te3Se", "space_group": "C2", "property": "relaxed structure and formation energy", "method": {"name": "r²SCAN+rVV10", "program": "dft", "known_error": "On compounds with a large volume per atom in our tests, it missed measured formation enthalpies by 0.06 eV per atom and volumes by 1.7% on average. Its competing phases and elements may have used one too. Put on one zero, their energies agreed within 0.13 meV per atom in nine of ten, but about one magnetic run in fifty ended in another state."}, "notes": ["A learned potential took the relaxation's first steps, and DFT finished it. No distortion of lower symmetry was looked for, except any that an order of spins or orbitals brings, so the crystal may be unstable against one.", "The values with spin–orbit coupling rest on a further run, with no atom moved. All the others leave it out.", "The hull is built from a list of measured and predicted phases of these elements, in the same method. Most of those were relaxed by a learned potential and then loosely by DFT, which in a few left the potential's cell as it was.", "A label such as Te1 counts that element's sites, in the structure's order.", "Our list of phases has no other structure of this formula, so none was compared.", "The gap in r²SCAN+rVV10 is typically 20 to 30% too narrow, by our tests.", "With spin–orbit coupling a gap in r²SCAN+rVV10 is usually too narrow, so it needn't be nearer the real one than the gap without."], "structure": {"cell": {"a": 14.217, "b": 6.359, "c": 6.354, "beta": 116.51}, "sites": [["Mg", "4c", 0.1182, 0, 0.3837], ["Cd", "4c", 0.1219, 0.5252, 0.8632], ["Te", "2a", 0, 0.2572, 0], ["Te", "4c", 0.2498, 0.2652, 0.7406], ["Se", "2b", 0, 0.77, 0.5]], "relaxed_in": "r²SCAN+rVV10", "before_relaxation": {"source": "a calculated one from the Open Quantum Materials Database", "space_group": "C2", "cell": {"a": 14.327, "b": 6.427, "c": 6.431, "beta": 116.67}, "sites": [["Mg", "4c", 0.1187, 0, 0.3834], ["Cd", "4c", 0.1215, 0.5239, 0.8619], ["Te", "2a", 0, 0.2555, 0], ["Te", "4c", 0.25, 0.2641, 0.7401], ["Se", "2b", 0, 0.7724, 0.5]]}}, "values": {"formation_energy_eV_per_atom": -0.842, "energy_above_hull_meV_per_atom": 42, "cohesive_energy_eV_per_atom": 2.91, "band_gap_eV": 1.96, "gap_is_direct": true, "least_direct_gap_eV": 1.96, "density_g_per_cm3": 4.75, "volume_Å3_per_atom": 32.13, "magnetic_order": "none", "formation_energy_with_spin_orbit_eV_per_atom": -0.835, "band_gap_with_spin_orbit_eV": 1.76, "least_direct_gap_with_spin_orbit_eV": 1.76, "dimensions_of_bonding": 3, "is_polar": true, "nearest_neighbours_Å": {"Mg–Se": 2.57, "Cd–Se": 2.68, "Mg–Te": 2.77}, "neighbours": {"Mg": "1 Se at 2.57 Å and 3 Te (1 at 2.77, 1 at 2.78 and 1 at 2.79 Å) [MgSeTe₃ tetrahedron, angles 105 to 114°]", "Cd": "1 Se at 2.68 Å and 3 Te (2 at 2.81 and 1 at 2.83 Å) [CdSeTe₃ tetrahedron]", "Te1": "2 Mg at 2.79 Å and 2 Cd at 2.83 Å", "Te2": "2 Mg at 2.77 and 2.78 Å and 2 Cd at 2.81 Å", "Se": "2 Mg at 2.57 Å and 2 Cd at 2.68 Å"}, "lowest_mixture_of_other_formulas": [{"formula": "CdTe", "space_group": "F-43m", "share_of_atoms": 0.5, "formation_energy_eV_per_atom": -0.517, "structure_is_from": "the Materials Project"}, {"formula": "MgSe", "space_group": "Fm-3m", "share_of_atoms": 0.25, "formation_energy_eV_per_atom": -1.473, "structure_is_from": "the Materials Project"}, {"formula": "MgTe", "space_group": "P6_3mc", "share_of_atoms": 0.25, "formation_energy_eV_per_atom": -1.029, "structure_is_from": "the Materials Project"}], "energy_above_that_mixture_meV_per_atom": 42}, "notes_on_the_results": {"notes": ["Through its 3 Te and 1 Se, Mg shares corners with 4 Mg (Mg–Se/Te–Mg 108 to 113°) and 8 Cd. Through its 3 Te and 1 Se, Cd shares corners with 8 Mg and 4 Cd (Cd–Se/Te–Cd 106 to 109°).", "The formation energy is relative to hcp Mg, hcp Cd, trigonal Te and trigonal Se.", "No moments survive from a start with parallel spins.", "The band gap is direct, at Γ."]}, "run_times": {"relaxation_and_ground_state": ["The learned potential PET-MAD, first guess at the structure, which DFT may not use (8 atoms): 19 s on 4 vCPUs (AMD EPYC).", "r²SCAN+rVV10 single point, 3 runs (8 atoms): from 9 s (24 k-points) to 12 s (147 k-points) on 4 vCPUs, summing to 33 s.", "r²SCAN+rVV10 relaxation (8 atoms, 32 k-points, 4 steps): 20 s on 4 vCPUs (Intel Xeon Platinum 8488C).", "r²SCAN+rVV10 single point with band energies, 2 runs (8 atoms, 32 k-points): 25 s (bands at 5 k-points) and 44 s (bands at 85 k-points) on 4 vCPUs (Intel Xeon Platinum 8259CL).", "r²SCAN+rVV10+SOC single point with band energies (8 atoms, 24 k-points, bands at 10 k-points): 32 s on 4 vCPUs (Intel Xeon 6975P-C).", "r²SCAN+rVV10+SOC single point with band energies (8 atoms, 24 k-points, with a search for the band edges over many further k-points): 4 s on one H100 GPU.", "Together these used 12 vCPU-minutes and 4 s of an H100."]}}